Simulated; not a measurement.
{"formula": "LaCoPO", "space_group": "P4/nmm", "property": "electric field gradients and quadrupole couplings", "method": {"name": "r²SCAN", "program": "dft", "known_error": "In our tests on 74 crystals, none a known magnet or with a U, 83 quadrupole couplings lay typically 10% from the measured ones, but small ones can be far off, and in four salts with nearly degenerate d orbitals Fe's Mössbauer splittings were mostly 1.6 to 3 times too large."}, "notes": ["The gradients are for atoms at rest. Vzz is the tensor's principal value of largest size. A coupling is the size of eQVzz/h, for the isotope's tabulated quadrupole moment Q (Stone, IAEA, INDC(NDS)-0833, 2021).", "The gradients are those of the magnetic state, whose order, uneven filling of the orbitals or slight distortion can give a site a gradient or an asymmetry that the structure's symmetry forbids. Where it makes a site's atoms differ, the largest is given. An NQR line leaves out the hyperfine field of that order, which would split it.", "The remaining notes are on the crystal's structure and ground state.", "r²SCAN can give a metal moments that are too large, or that the real one lacks, and can choose the wrong order."], "caution": "Some of these results are doubtful; see the notes after them.", "values": {"sites": {"La": {"Vzz_1e21_V_per_m2": 0.69, "asymmetry": 0.0, "isotope": "139La", "quadrupole_coupling_size_MHz": 3.42, "highest_NQR_line_MHz": 0.733}, "Co": {"Vzz_1e21_V_per_m2": -4.16, "asymmetry": 0.0, "Vzz_axis": "along c", "isotope": "59Co", "quadrupole_coupling_size_MHz": 42.2, "highest_NQR_line_MHz": 9.05}, "P": {"Vzz_1e21_V_per_m2": -0.39, "asymmetry": 0.0}, "O": {"Vzz_1e21_V_per_m2": 1.37, "asymmetry": 0.0, "isotope": "17O", "quadrupole_coupling_size_MHz": 0.848, "highest_NQR_line_MHz": 0.254}}}, "structure": {"origin_choice": 2, "cell": {"a": 3.942, "c": 8.415}, "sites": [["La", "2c", 0.25, 0.25, 0.3481], ["Co", "2a", 0.75, 0.25, 0], ["P", "2c", 0.25, 0.25, 0.8775], ["O", "2b", 0.75, 0.25, 0.5]], "relaxed_in": "r²SCAN", "starting_structure": "a calculated one from the Materials Project"}, "ground_state": {"method": "r²SCAN", "program": "dft", "energy_above_hull_meV_per_atom": 0, "magnetic_order": "ferromagnetic", "kind_of_order_is_decided_in_this_method": false}, "notes_on_the_results": {"notes": ["By Löwdin's projections, Co's d orbitals hold 7.97 electrons, and dxy + dx²−y² − (dxz + dyz)/2 − dz² is −0.34, with z along the axis of Vzz. These counts move charge from anions to cations, so they compare only between sites with like neighbours, and to about 0.03 electron. A positive imbalance makes Vzz more positive, but uneven p orbitals, which aren't counted, often outweigh it.", "At La, P and O, a coarser mesh of k-points may change the gradient by up to a quarter, or by 0.04 × 10²¹ V/m² where it is small.", "The remaining notes are on the crystal's structure and ground state.", "The magnetic order is undecided, since the lowest states are too close to rank with confidence."]}, "run_times": {"this_property": ["r²SCAN single point with electric field gradients, 2 runs (8 atoms, spin-polarised): 24 s (1,440 k-points) and 43 s (3,072 k-points) on 16 vCPUs (AMD EPYC).", "r²SCAN single point (8 atoms, 648 k-points, spin-polarised): 43 s on 4 vCPUs (AMD EPYC).", "Together these used 21 vCPU-minutes."]}}